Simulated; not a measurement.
{"material": "amorphous SiO₂/largely crystalline HfO₂ with an oxide layer of 50% Ga and 50% Li", "family": "dipole layers between amorphous silica and largely crystalline hafnia", "design": {"dopant": "Li", "codopant": "Ga", "share": 50}, "added_cations_1e14_per_cm2": {"Ga": 3.63, "Li": 3.63}, "method": "Learned potentials made this structure. NEP89 quenched the two films, and PET-MAD relaxed them, and then, with every mass set to 25 u, melted the middle of the stack at 5000 K, held it at 3200 K for 4.5 ps, cooled it to 1400 K in 9 ps and then to 100 K, and relaxed it. r²SCAN at 500 eV (PAW, Γ point, dipole correction) then relaxed it for up to 12 steps, towards 0.12 eV/Å. Atoms tagged 0 stayed where the potentials put them, and those tagged 2 moved as one body. The undoped stacks' and crystalline oxides' values were calculated beforehand in the DFT code, with the same PAW files. A threshold shift is the vacuum step of a blank, which is the same stack with a layer of HfO₂, less this stack's.", "check_against_measurements": "This method missed its check: for six elements, differences between mean shifts were 0.32 V off, where 0.25 was allowed and predicting no change gives 0.44. That supports a large change's direction, and not its size. The other quantities are unchecked. No measured shift was compared for Ga. No measured shift was compared for Li.", "limits": "There is no silicon channel, gate metal or fixed charge, and the layer was put at the interface by hand. The potentials have no explicit long-range electrostatics. PET-MAD's energies favour large dipoles more than r²SCAN's do, so it probably exaggerates differences between layers. The slab's free faces can set its gap. The melt's height is fixed by an assumed volume for each oxide, which the added thickness mostly repeats.", "note": "This is one small glass. Its step scatters from glass to glass by 0.6 to 1.2 V, depending on the layer, so only the mean of many is a prediction. A state's shares are as the DFT code divides it among the atoms, and another division would give other shares.", "zero_of_the_shifts": "The blank only adds HfO₂ to HfO₂, which should shift nothing, yet its vacuum step lies 0.26 ± 0.05 V from that of the stack with no layer, for an unknown cause. So the zero of these shifts is unsure by about that much, and those from the blank were mostly more negative than the measured ones.", "threshold_shift_of_all_cells_V": {"mean": -0.603, "standard_error": 0.082, "cells": 127, "mean_from_the_stack_with_no_layer": -0.336}, "r2SCAN": {"vacuum_step_hafnia_less_silica_eV": 0.764, "slab_gap_eV": 3.486, "highest_filled_state_shares": {"Si": 0.0, "O": 0.95, "Hf": 0.04, "Li": 0.0, "Ga": 0.0}, "lowest_empty_state_shares": {"Si": 0.32, "O": 0.63, "Hf": 0.0, "Li": 0.04, "Ga": 0.01}, "threshold_shift_V": -2.38, "largest_force_left_eV_per_angstrom": 0.106, "dopants": {"Ga": {"effective_coordination_number": 3.97, "oxygen_bond_angstrom": 1.873, "share_of_its_oxygens_on_Si": 0.5, "share_of_its_oxygens_on_Hf": 0.62}, "Li": {"effective_coordination_number": 2.75, "oxygen_bond_angstrom": 1.918, "share_of_its_oxygens_on_Si": 0.58, "share_of_its_oxygens_on_Hf": 0.42}}, "Si_O_Si_bridges": 43, "oxygens_on_one_Si": 10, "O_O_bonds": 0}, "structure_from_the_learned_potentials": {"cell_angstrom": [10.5, 10.5, 28.0], "elements": "Si O Si O O O O O O Si O O O O Si Si O Si O Si O O O O Si O Si Si O O Si O O Si Si Si O O O Si O Si O O O Si Si Si Si O O O O O O O O O O O Si Si O O Si O O Si O O O O Hf O O O O O O O O O O O Hf Hf Hf O Hf O O O O O Hf Hf O O Hf O Hf O O O Hf O O O O Hf Hf O O Hf O O O O Hf Hf O O Hf Hf O O Hf O O Hf O O O Hf Hf O O O Hf O Hf O Hf O Li O O O O Ga O Ga O Li O Ga Ga Li Li O", "tags": "1110101011001010111000011000011000001001101011011110011011100010000111001111212221121112122211122121222212112221222121112112111221111221122122221111111111111111", "positions_angstrom": [[4.278, 9.84, 11.407], [10.108, 1.55, 10.342], [4.417, 7.949, 13.931], [9.895, 1.526, 6.142], [3.697, 2.83, 12.646], [2.95, 8.216, 5.42], [4.051, 8.919, 12.671], [3.954, 6.67, 8.845], [8.923, 3.691, 11.756], [8.738, 2.278, 10.944], [7.539, 0.433, 5.374], [5.524, 9.154, 5.345], [1.294, 7.335, 11.963], [8.316, 4.594, 7.786], [7.336, 10.234, 11.462], [4.426, 3.384, 8.668], [0.409, 3.471, 15.995], [7.279, 4.113, 8.961], [1.99, 2.542, 10.436], [0.412, 2.685, 6.685], [1.203, 8.597, 7.332], [1.874, 0.763, 8.31], [1.94, 2.366, 6.269], [7.482, 5.261, 10.095], [7.533, 7.57, 13.218], [10.326, 4.081, 6.12], [7.068, 9.426, 5.815], [8.041, 10.284, 8.415], [0.317, 2.795, 8.314], [6.234, 7.846, 9.412], [1.222, 3.938, 14.62], [9.375, 7.399, 7.366], [2.1, 6.208, 6.914], [9.219, 7.242, 5.748], [4.06, 9.236, 6.075], [2.875, 1.327, 7.12], [0.63, 5.435, 14.237], [3.12, 4.274, 8.34], [8.546, 5.795, 5.423], [8.518, 5.23, 11.382], [5.754, 10.485, 11.448], [1.636, 7.568, 6.142], [7.686, 8.881, 12.245], [5.764, 4.244, 8.315], [7.695, 2.76, 9.76], [3.405, 2.231, 11.225], [8.265, 1.59, 6.251], [4.77, 8.053, 8.994], [0.647, 6.86, 10.603], [4.521, 2.844, 10.189], [7.819, 10.047, 9.938], [0.289, 7.352, 5.215], [3.415, 0.221, 6.076], [9.824, 5.972, 10.827], [3.903, 9.003, 10.052], [9.588, 9.929, 8.079], [7.785, 6.139, 12.466], [3.278, 0.602, 11.332], [8.074, 1.13, 11.895], [7.849, 1.303, 7.83], [10.303, 8.498, 8.129], [2.657, 5.803, 8.389], [1.547, 6.013, 9.539], [7.112, 9.356, 7.447], [8.732, 4.411, 6.242], [4.313, 8.902, 7.626], [8.168, 8.371, 5.214], [0.947, 1.859, 9.44], [0.797, 2.702, 13.67], [0.129, 8.146, 9.666], [4.19, 2.051, 7.766], [7.878, 3.098, 5.749], [4.324, 10.07, 16.708], [3.907, 1.07, 15.182], [2.584, 5.927, 17.121], [9.244, 8.361, 16.886], [0.772, 4.241, 22.785], [2.85, 3.358, 17.703], [4.273, 4.241, 22.785], [0.772, 9.49, 22.786], [9.524, 1.832, 20.776], [4.263, 0.953, 18.998], [8.1, 5.383, 15.506], [7.773, 9.489, 22.785], [7.774, 9.676, 17.533], [4.214, 4.626, 16.709], [6.072, 7.096, 18.523], [4.274, 9.49, 22.785], [2.656, 7.279, 18.66], [6.024, 9.807, 20.966], [6.021, 1.834, 20.776], [9.524, 9.807, 20.965], [7.842, 8.45, 19.043], [7.788, 5.97, 19.03], [1.068, 4.594, 17.626], [2.522, 8.339, 22.356], [4.27, 7.05, 22.723], [6.004, 7.508, 13.828], [9.524, 3.09, 22.358], [2.818, 3.988, 15.011], [4.274, 5.675, 21.255], [7.775, 4.24, 22.786], [7.776, 7.048, 22.726], [4.274, 1.8, 22.732], [9.526, 7.148, 18.607], [2.523, 4.559, 20.967], [4.091, 8.554, 18.206], [2.332, 0.098, 17.142], [9.524, 4.554, 20.963], [6.024, 3.09, 22.359], [9.524, 8.339, 22.357], [7.766, 0.633, 19.172], [0.773, 7.048, 22.73], [4.275, 0.428, 21.26], [2.517, 7.085, 20.772], [4.32, 6.014, 19.167], [0.774, 1.799, 22.731], [0.751, 7.916, 15.142], [7.312, 3.732, 16.084], [0.499, 9.475, 16.507], [2.525, 1.837, 20.777], [6.132, 0.535, 17.117], [9.52, 1.744, 18.662], [2.523, 3.092, 22.36], [0.718, 0.561, 19.213], [0.792, 5.872, 19.21], [2.342, 1.61, 18.6], [6.024, 4.557, 20.967], [6.024, 7.083, 20.774], [6.124, 1.872, 18.628], [3.401, 6.712, 13.898], [8.027, 2.887, 17.883], [0.575, 3.006, 18.719], [7.774, 0.425, 21.258], [0.773, 5.677, 21.256], [0.424, 0.325, 14.978], [5.548, 3.44, 17.669], [7.773, 1.798, 22.728], [0.775, 0.427, 21.259], [9.509, 0.384, 17.165], [7.776, 5.674, 21.256], [9.526, 7.082, 20.774], [6.023, 8.34, 22.356], [2.524, 9.811, 20.968], [2.128, 0.801, 14.393], [10.107, 5.915, 17.052], [0.937, 8.299, 18.234], [8.335, 2.416, 15.056], [8.59, 7.732, 14.379], [4.14, 2.678, 14.402], [6.368, 8.427, 16.913], [9.625, 6.558, 15.376], [5.426, 3.764, 15.146], [2.505, 9.497, 8.82], [4.149, 8.803, 15.256], [10.039, 1.905, 14.881], [1.609, 6.991, 13.772], [6.743, 6.911, 15.68], [7.692, 6.952, 9.176], [5.672, 5.948, 16.891]]}, "structure_after_r2SCAN": {"cell_angstrom": [10.5, 10.5, 28.0], "elements": "Si O Si O O O O O O Si O O O O Si Si O Si O Si O O O O Si O Si Si O O Si O O Si Si Si O O O Si O Si O O O Si Si Si Si O O O O O O O O O O O Si Si O O Si O O Si O O O O Hf O O O O O O O O O O O Hf Hf Hf O Hf O O O O O Hf Hf O O Hf O Hf O O O Hf O O O O Hf Hf O O Hf O O O O Hf Hf O O Hf Hf O O Hf O O Hf O O O Hf Hf O O O Hf O Hf O Hf O Li O O O O Ga O Ga O Li O Ga Ga Li Li O", "tags": "1110101011001010111000011000011000001001101011011110011011100010000111001111212221121112122211122121222212112221222121112112111221111221122122221111111111111111", "positions_angstrom": [[4.254, 9.879, 11.379], [10.102, 1.587, 10.36], [4.368, 8.01, 13.927], [9.895, 1.526, 6.142], [3.708, 2.795, 12.642], [2.95, 8.216, 5.42], [4.039, 9.029, 12.689], [3.954, 6.67, 8.845], [8.888, 3.739, 11.76], [8.73, 2.32, 10.956], [7.539, 0.433, 5.374], [5.524, 9.154, 5.345], [1.241, 7.324, 11.958], [8.316, 4.594, 7.786], [7.299, 10.288, 11.443], [4.426, 3.384, 8.668], [0.425, 3.471, 15.944], [7.274, 4.128, 8.964], [1.988, 2.598, 10.419], [0.412, 2.685, 6.685], [1.203, 8.597, 7.332], [1.874, 0.763, 8.31], [1.94, 2.366, 6.269], [7.436, 5.276, 10.094], [7.475, 7.632, 13.211], [10.326, 4.081, 6.12], [7.068, 9.426, 5.815], [8.041, 10.284, 8.415], [0.317, 2.795, 8.314], [6.227, 7.874, 9.414], [1.216, 3.956, 14.561], [9.375, 7.399, 7.366], [2.1, 6.208, 6.914], [9.219, 7.242, 5.748], [4.06, 9.236, 6.075], [2.875, 1.327, 7.12], [0.609, 5.444, 14.193], [3.12, 4.274, 8.34], [8.546, 5.795, 5.423], [8.486, 5.274, 11.373], [5.72, 10.548, 11.347], [1.636, 7.568, 6.142], [7.609, 8.952, 12.254], [5.764, 4.244, 8.315], [7.709, 2.778, 9.746], [3.392, 2.248, 11.212], [8.265, 1.59, 6.251], [4.756, 8.057, 9.002], [0.624, 6.859, 10.589], [4.52, 2.864, 10.189], [7.84, 10.064, 9.94], [0.289, 7.352, 5.215], [3.415, 0.221, 6.076], [9.774, 5.99, 10.738], [3.879, 8.984, 10.06], [9.588, 9.929, 8.079], [7.758, 6.228, 12.417], [3.238, 0.62, 11.225], [8.036, 1.178, 11.885], [7.849, 1.303, 7.83], [10.303, 8.498, 8.129], [2.657, 5.803, 8.389], [1.539, 6.016, 9.529], [7.112, 9.356, 7.447], [8.732, 4.411, 6.242], [4.313, 8.902, 7.626], [8.168, 8.371, 5.214], [0.942, 1.88, 9.456], [0.781, 2.728, 13.607], [0.142, 8.162, 9.659], [4.19, 2.051, 7.766], [7.878, 3.098, 5.749], [4.344, 10.092, 16.732], [3.941, 1.108, 15.204], [2.573, 5.958, 17.073], [9.221, 8.363, 16.852], [0.764, 4.258, 22.744], [2.85, 3.388, 17.671], [4.265, 4.258, 22.744], [0.765, 9.507, 22.745], [9.517, 1.849, 20.735], [4.263, 0.982, 18.924], [8.077, 5.436, 15.472], [7.765, 9.506, 22.744], [7.758, 9.696, 17.511], [4.208, 4.664, 16.694], [6.052, 7.116, 18.496], [4.266, 9.507, 22.744], [2.634, 7.293, 18.631], [6.016, 9.824, 20.925], [6.014, 1.851, 20.735], [9.516, 9.824, 20.924], [7.824, 8.468, 19.012], [7.773, 5.977, 18.974], [1.066, 4.614, 17.583], [2.514, 8.356, 22.315], [4.262, 7.067, 22.682], [5.948, 7.553, 13.804], [9.516, 3.107, 22.317], [2.812, 4.019, 14.958], [4.266, 5.692, 21.214], [7.767, 4.258, 22.745], [7.768, 7.065, 22.685], [4.267, 1.817, 22.691], [9.506, 7.149, 18.575], [2.515, 4.576, 20.926], [4.07, 8.581, 18.213], [2.327, 0.114, 17.109], [9.516, 4.571, 20.922], [6.016, 3.107, 22.318], [9.516, 8.356, 22.316], [7.762, 0.655, 19.13], [0.765, 7.065, 22.689], [4.267, 0.445, 21.219], [2.51, 7.102, 20.731], [4.309, 6.019, 19.116], [0.766, 1.816, 22.69], [0.702, 7.936, 15.116], [7.306, 3.773, 16.063], [0.483, 9.509, 16.499], [2.517, 1.854, 20.736], [6.147, 0.579, 17.079], [9.518, 1.764, 18.634], [2.515, 3.109, 22.319], [0.71, 0.58, 19.162], [0.794, 5.888, 19.165], [2.332, 1.635, 18.564], [6.017, 4.574, 20.926], [6.016, 7.1, 20.733], [6.134, 1.912, 18.591], [3.371, 6.764, 13.83], [8.028, 2.903, 17.843], [0.568, 3.029, 18.673], [7.767, 0.442, 21.217], [0.765, 5.694, 21.215], [0.432, 0.354, 14.957], [5.567, 3.474, 17.617], [7.765, 1.815, 22.687], [0.767, 0.444, 21.218], [9.5, 0.396, 17.131], [7.768, 5.691, 21.215], [9.519, 7.1, 20.733], [6.015, 8.357, 22.314], [2.516, 9.828, 20.927], [2.165, 0.826, 14.493], [10.1, 5.921, 17.018], [0.922, 8.319, 18.201], [8.346, 2.471, 15.026], [8.535, 7.79, 14.363], [4.149, 2.708, 14.409], [6.314, 8.483, 16.893], [9.576, 6.632, 15.385], [5.432, 3.814, 15.108], [2.465, 9.5, 8.873], [4.083, 8.829, 15.264], [10.048, 1.933, 14.87], [1.572, 7.0, 13.776], [6.704, 6.966, 15.663], [7.689, 6.978, 9.237], [5.66, 5.99, 16.848]]}, "run_times": ["melt and quench of 2 cells with the learned potential PET-MAD, 64 runs (160 atoms): 3,092 to 6,317 s each on 4 vCPUs (AMD EPYC, Intel Xeon).", "r²SCAN relaxation, 128 runs (160 atoms): 94 to 675 s each on 16 vCPUs (AMD EPYC, Intel Xeon).", "HSE06 single point, 4 runs (160 atoms): 408 to 799 s each on 16 vCPUs (AMD EPYC, Intel Xeon)."]}